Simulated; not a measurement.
{"series": "Capture at the levels of Sn_Si–H_i in α-quartz SiO₂", "what_changes": "the charge", "about": "These values are gathered from the members' own records, and the series may have further members that aren't given here. A pair of members is compared in the methods that have both. The methods disagree on it if two put it in opposite orders, each by more than any stated margin, and it's otherwise too close to tell if one is within that margin. Signs are counted likewise. A percentage is null where the mean size is within the margin. Agreement between methods doesn't show that they're right.", "quantities": [{"quantity": "the level above the valence band, in eV", "methods_and_checks": ["DFT, in supercells of 120 to 224 sites, with the screened hybrid HSE06, r²SCAN with 1/ε∞ of exact exchange (DD-r²SCAN), the middle-range hybrid HISS and plain r²SCAN. Each has its own band edges and its own curves, along the line between the two charges' minima. A small v is a vacancy. HSE06's levels passed their lab check, missing 55 measured ones, mostly in Si, Ge and GaN, by 0.13 eV on average (10% of the gap), while HISS's and r²SCAN's failed it. HSE06's differences within a host missed by 0.14 eV, nearly their own mean size, its only three in oxides were about 0.4 eV too shallow, and no gate oxide or silicon nitride was checked."], "members": [{"member": "(+1/0)", "note": "Its own record has further notes.", "HSE06": 4.29, "HISS": 5.11, "r²SCAN": 3.32}, {"member": "(0/-1)", "note": "Its own record has further notes. In Sn_Si–H_i(-1), Sn has left its site.", "HSE06": 4.42, "HISS": 5.14, "r²SCAN": 3.58}], "agreement": {"margin": 0.03, "all methods": {"on_each_member's_sign": {"agree": 2, "disagree": 0}, "on_each_pair's_order": {"agree": 0, "disagree": 0}}, "HISS against HSE06": {"on_each_member's_sign": {"agree": 2, "disagree": 0}, "on_each_pair's_order": {"agree": 0, "disagree": 0}, "mean_difference": 0.77, "mean_absolute_difference_as_percent_of_the_mean_size": 17.7, "mean_absolute_difference_in_changes_between_members_as_percent_of_their_mean_size": 76.9}, "r²SCAN against HSE06": {"on_each_member's_sign": {"agree": 2, "disagree": 0}, "on_each_pair's_order": {"disagree": 0}, "mean_difference": -0.905, "mean_absolute_difference_as_percent_of_the_mean_size": 20.8, "mean_absolute_difference_in_changes_between_members_as_percent_of_their_mean_size": 100.0}}}, {"quantity": "the mean of the two charges' relaxation energies, in eV", "methods_and_checks": ["DFT, in supercells of 120 to 224 sites, with the screened hybrid HSE06, r²SCAN with 1/ε∞ of exact exchange (DD-r²SCAN), the middle-range hybrid HISS and plain r²SCAN. Each has its own band edges and its own curves, along the line between the two charges' minima. A small v is a vacancy. These missed their lab check: 20 in HSE06, mostly in GaN, were too large by 0.17 eV on average (53% of their mean), as an offset and not a factor, though changes within a host were good to 28%."], "members": [{"member": "(+1/0)", "note": "Its own record has further notes.", "HSE06": 1.99, "HISS": 2.25, "r²SCAN": 1.88}, {"member": "(0/-1)", "note": "Its own record has further notes. In Sn_Si–H_i(-1), Sn has left its site.", "HSE06": 1.63, "HISS": 1.75, "r²SCAN": 1.57}], "agreement": {"margin": 0.03, "all methods": {"on_each_member's_sign": {"agree": 2, "disagree": 0}, "on_each_pair's_order": {"disagree": 0}}, "HISS against HSE06": {"on_each_member's_sign": {"agree": 2, "disagree": 0}, "on_each_pair's_order": {"disagree": 0}, "mean_difference": 0.19, "mean_absolute_difference_as_percent_of_the_mean_size": 10.5, "mean_absolute_difference_in_changes_between_members_as_percent_of_their_mean_size": 38.9}, "r²SCAN against HSE06": {"on_each_member's_sign": {"agree": 2, "disagree": 0}, "on_each_pair's_order": {"disagree": 0}, "mean_difference": -0.085, "mean_absolute_difference_as_percent_of_the_mean_size": 4.7, "mean_absolute_difference_in_changes_between_members_as_percent_of_their_mean_size": 13.9}}}, {"quantity": "the classical barrier to capturing a hole, in eV, where the level is in the gap and the curves give one under 2.5", "methods_and_checks": ["DFT, in supercells of 120 to 224 sites, with the screened hybrid HSE06, r²SCAN with 1/ε∞ of exact exchange (DD-r²SCAN), the middle-range hybrid HISS and plain r²SCAN. Each has its own band edges and its own curves, along the line between the two charges' minima. A small v is a vacancy. These missed their lab check: half of 16 in HSE06 were 0.12 to 2.3 eV where the measured activation energy is under 0.09, so a high one doesn't show that the real capture is slow."], "members": [{"member": "(+1/0)", "note": "Its own record has further notes."}, {"member": "(0/-1)", "note": "Its own record has further notes. In Sn_Si–H_i(-1), Sn has left its site. HSE06's is not found, as too few points count. r²SCAN's rests on an extended curve."}]}]}